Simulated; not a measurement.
{"formula": "MgHg4S5", "space_group": "P3m1", "property": "phonon spectrum", "method": {"name": "harmonic phonons by finite displacements in r²SCAN+rVV10", "program": "Our DFT code for the forces and phonopy 4.13 for the interpolation, with our own scripts for the force constants and sums", "known_error": "In our tests of r²SCAN, 11 of 136 crystals with a measured structure had an imaginary mode, and in 7 crystals whose lowest mode was at 20i to 73i cm⁻¹, VASP's lay within 9 cm⁻¹ of it."}, "notes": ["The force constants are from frozen waves at 4 distinct wavevectors, on a superlattice that is at least 8 Å across. One 10.5 Å across wasn't run, since it might have passed our limits on one calculation's memory, time or number of runs.", "The k-mesh stands for a supercell 41 Å across, and not the 48 or more that we aim at in a metal, to keep within our limits on one calculation's memory and time. The softest waves were calculated again with more k-points.", "The band gap in r²SCAN+rVV10 is too small for Born charges, so the LO–TO splitting is left out near Γ, and the top of each band of modes may be too low. So may the highest frequency, and any gap between the bands may be too wide or not be real.", "A negative frequency is an imaginary one.", "Wavevectors q are in the reciprocal axes of the conventional cell.", "The values leave out spin–orbit coupling.", "The remaining notes are on the crystal's structure and ground state.", "The ground state's two gaps alone don't show whether spin–orbit coupling has inverted the bands."], "caution": "Some of these results are doubtful; see the notes after them.", "values": {"has_imaginary_modes": null, "highest_frequency_cm-1": 377, "optical_frequencies_at_gamma_cm-1": [12, 12, 12, 12, 18, 18, 19, 19, 19, 19, 19, 19, 21, 21, 35, 38, 48, 48, 54, 54, 61, 67, 80, 86, 90, 149, 165, 179, 179, 184, 184, 190, 190, 198, 198, 198, 198, 203, 206, 206, 212, 212, 215, 215, 252, 260, 273, 276, 282, 287, 292, 324, 324, 324, 324, 352, 377], "frequencies_at_zone_boundary_cm-1": {"A": [6, 6, 7, 7, 16, 16, 16, 16, 18, 18, 18, 19, 19, 20, 20, 20, 21, 21, 48, 48, 52, 52, 54, 54, 71, 79, 86, 90, 157, 165, 179, 179, 184, 184, 191, 191, 197, 197, 198, 198, 206, 206, 212, 212, 215, 215, 236, 246, 264, 271, 279, 281, 288, 292, 324, 324, 324, 324, 360, 377], "M": [14, 16, 18, 18, 18, 18, 19, 19, 21, 22, 22, 22, 25, 28, 34, 38, 61, 70, 88, 91, 94, 96, 96, 96, 101, 106, 159, 161, 225, 229, 229, 234, 235, 235, 239, 239, 242, 244, 249, 252, 255, 258, 260, 265, 268, 269, 280, 282, 283, 285, 287, 288, 291, 293, 309, 314, 317, 318, 327, 334], "L": [14, 16, 18, 18, 18, 18, 19, 19, 21, 22, 22, 23, 25, 28, 34, 38, 61, 70, 88, 91, 94, 95, 96, 96, 101, 106, 159, 161, 225, 229, 229, 234, 235, 236, 239, 239, 242, 245, 249, 252, 255, 258, 259, 265, 267, 269, 280, 282, 282, 285, 287, 288, 291, 293, 309, 314, 317, 318, 327, 334]}, "dispersion_cm-1": {"(ζ, 0, 0)": {"ζ = 0": [0, 0, 0, 12, 12, 12, 12, 18, 18, 19, 19, 19, 19, 19, 19, 21, 21, 35, 38, 48, 48, 54, 54, 61, 67, 80, 86, 90, 149, 165, 179, 179, 184, 184, 190, 190, 198, 198, 198, 198, 203, 206, 206, 212, 212, 215, 215, 252, 260, 273, 276, 282, 287, 292, 324, 324, 324, 324, 352, 377], "ζ = 1/4*": [-9, 12, 13, 15, 17, 17, 19, 19, 20, 22, 22, 30, 34, 41, 43, 46, 56, 60, 68, 73, 78, 79, 83, 84, 87, 90, 146, 149, 176, 186, 203, 208, 214, 216, 219, 221, 229, 232, 234, 234, 235, 238, 239, 240, 245, 248, 252, 255, 257, 266, 268, 273, 278, 284, 321, 321, 323, 326, 340, 353], "ζ = 1/2": [14, 16, 18, 18, 18, 18, 19, 19, 21, 22, 22, 22, 25, 28, 34, 38, 61, 70, 88, 91, 94, 96, 96, 96, 101, 106, 159, 161, 225, 229, 229, 234, 235, 235, 239, 239, 242, 244, 249, 252, 255, 258, 260, 265, 268, 269, 280, 282, 283, 285, 287, 288, 291, 293, 309, 314, 317, 318, 327, 334]}, "(ζ, ζ, 0)": {"ζ = 0": [0, 0, 0, 12, 12, 12, 12, 18, 18, 19, 19, 19, 19, 19, 19, 21, 21, 35, 38, 48, 48, 54, 54, 61, 67, 80, 86, 90, 149, 165, 179, 179, 184, 184, 190, 190, 198, 198, 198, 198, 203, 206, 206, 212, 212, 215, 215, 252, 260, 273, 276, 282, 287, 292, 324, 324, 324, 324, 352, 377], "ζ = 1/3*": [-22, -22, -16, -15, 9, 9, 25, 33, 39, 52, 52, 53, 54, 54, 55, 56, 56, 58, 85, 86, 87, 87, 88, 89, 157, 160, 166, 172, 225, 229, 243, 243, 246, 247, 251, 252, 258, 260, 261, 266, 266, 268, 268, 269, 270, 271, 272, 273, 273, 275, 275, 279, 284, 288, 288, 291, 320, 322, 333, 335], "ζ = 1/2": [14, 16, 18, 18, 18, 18, 19, 19, 21, 22, 22, 22, 25, 28, 34, 38, 61, 70, 88, 91, 94, 96, 96, 96, 101, 106, 159, 161, 225, 229, 229, 234, 235, 235, 239, 239, 242, 244, 249, 252, 255, 258, 260, 265, 268, 269, 280, 282, 283, 285, 287, 288, 291, 293, 309, 314, 317, 318, 327, 334]}, "(0, 0, ζ)": {"ζ = 0": [0, 0, 0, 12, 12, 12, 12, 18, 18, 19, 19, 19, 19, 19, 19, 21, 21, 35, 38, 48, 48, 54, 54, 61, 67, 80, 86, 90, 149, 165, 179, 179, 184, 184, 190, 190, 198, 198, 198, 198, 203, 206, 206, 212, 212, 215, 215, 252, 260, 273, 276, 282, 287, 292, 324, 324, 324, 324, 352, 377], "ζ = 1/4*": [3, 3, 10, 10, 10, 14, 14, 18, 18, 18, 18, 19, 19, 19, 19, 21, 21, 28, 45, 48, 48, 54, 54, 58, 70, 79, 86, 90, 154, 165, 179, 179, 184, 184, 191, 191, 197, 197, 198, 198, 206, 206, 212, 212, 215, 215, 216, 252, 261, 272, 277, 282, 288, 292, 324, 324, 324, 324, 355, 377], "ζ = 1/2": [6, 6, 7, 7, 16, 16, 16, 16, 18, 18, 18, 19, 19, 20, 20, 20, 21, 21, 48, 48, 52, 52, 54, 54, 71, 79, 86, 90, 157, 165, 179, 179, 184, 184, 191, 191, 197, 197, 198, 198, 206, 206, 212, 212, 215, 215, 236, 246, 264, 271, 279, 281, 288, 292, 324, 324, 324, 324, 360, 377]}}, "density_of_states": {"bin_width_cm-1": 20, "percent_of_modes": [8, 12, 7, 3, 9, 1, 1, 3, 1, 1, 4, 10, 12, 11, 5, 2, 6, 1, 0], "percent_imaginary": 2.3}, "mean_frequency_cm-1": null, "zero_point_energy_meV_per_atom": null, "vibrational_entropy_J_per_K_mol_atoms": null, "isochoric_heat_capacity_J_per_K_mol_atoms": null}, "structure": {"cell": {"a": 4.138, "c": 33.705}, "sites": [["Mg", "1a", 0, 0, 0], ["Mg", "1a", 0, 0, 0.1949], ["Hg", "1a", 0, 0, 0.3927], ["Hg", "1a", 0, 0, 0.596], ["Hg", "1a", 0, 0, 0.7995], ["Hg", "1b", "1/3", "2/3", 0.0954], ["Hg", "1b", "1/3", "2/3", 0.2905], ["Hg", "1b", "1/3", "2/3", 0.4943], ["Hg", "1b", "1/3", "2/3", 0.6977], ["Hg", "1b", "1/3", "2/3", 0.901], ["S", "1a", 0, 0, 0.1221], ["S", "1a", 0, 0, 0.3169], ["S", "1a", 0, 0, 0.5203], ["S", "1a", 0, 0, 0.7237], ["S", "1a", 0, 0, 0.9272], ["S", "1b", "1/3", "2/3", 0.0196], ["S", "1b", "1/3", "2/3", 0.2145], ["S", "1b", "1/3", "2/3", 0.4185], ["S", "1b", "1/3", "2/3", 0.622], ["S", "1b", "1/3", "2/3", 0.8254]], "relaxed_in": "r²SCAN+rVV10", "starting_structure": "a calculated one from the Alexandria database"}, "ground_state": {"method": "r²SCAN+rVV10", "program": "our DFT code", "energy_above_hull_meV_per_atom": 52, "magnetic_order": "none"}, "notes_on_the_results": {"notes": ["With so small a gap the electrons are smeared by 0.15 eV, as a metal's are, which can put some of them across it.", "It isn't settled whether any mode is imaginary. Although no mode is imaginary at the wavevectors that were calculated, the interpolation makes 2.3% of the modes between them imaginary, down to 22i cm⁻¹. Calculated directly at q = (1/3, 1/3, 1/3), where it gave 22i, the lowest mode is 13 cm⁻¹. The interpolation dips at q = (1/4, 0, 0) too, where there is no direct result.", "The zone's boundary is listed only where a wave doubles the cell. The softest mode there has 86% of its kinetic energy on Hg and 14% on S, and moves the atoms mostly perpendicular to c.", "The sums over the modes don't count as values, since they need every mode to be real, which is in doubt. With every imaginary mode, which is 2.3% of all, taken as a real one of the same size, the sums over the zone give a mean frequency of 165 cm⁻¹, a zero-point energy of 30.8 meV per atom, and at 298 K an entropy of 41.9 and a heat capacity of 23.2 J/(K·mol of atoms).", "The dispersion's lines are in the reciprocal axes of the conventional cell, and run from Γ up to the wave that doubles the primitive cell. A point with * is interpolated, which is least sure for the lowest branches, and can make a real mode imaginary. On a superlattice under 10 Å across, a low mode with * can be off by half or more, as one was in our test of HfVGe. Here the interpolation may well make the lowest modes too soft. Without the LO–TO splitting, its longitudinal modes may be too low at ζ = 0, and any interpolated point is less sure.", "The remaining notes are on the crystal's structure and ground state.", "In r²SCAN+rVV10, a gap as narrow as this crystal's is often half the real one, or less."]}, "run_times": {"this_property": ["Our DFT code, r²SCAN+rVV10 single point, 203 runs: from 24 s (20 atoms, 200 k-points) to 6.6 min (40 atoms, 192 k-points) on 16 vCPUs, summing to 8.0 h.", "phonopy, phonon spectrum and thermal properties from given force constants (20 atoms): 3 s on 4 vCPUs (AMD EPYC).", "phonopy, phonon density of states from given force constants (20 atoms): 2 s on 4 vCPUs (AMD EPYC).", "phonopy, phonon dispersion from given force constants (20 atoms): 2 s on 4 vCPUs (AMD EPYC).", "Together these used 128 vCPU-hours."]}}